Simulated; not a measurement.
{"formula": "Pt3Bi4Te2", "space_group": "P31m", "property": "Bader charges", "method": {"name": "r²SCAN+rVV10, with Bader's analysis of the density", "program": "our DFT code", "known_error": "In our tests on over 100 crystals, our DFT code's and VASP's mean charges of an element differed by 0.01 e in the median, and by about 0.3 e at most, in perchlorates, where our DFT code's match a calculation with all the electrons."}, "notes": ["Sites are numbered by element in the order of the structure's list, and are given only where an element's atoms differ by 0.05 e or more.", "A Bader charge is not an oxidation state: in a salt it's usually smaller, and in an alloy it also counts how the atoms share the space.", "Our own script averages the atoms' charges, and gives any maximum of the density on a bond between two like atoms of a non-metal or metalloid to those atoms.", "Electrons between the atoms, as in an electride, count as an atom's unless the density has a maximum there.", "The values leave out spin–orbit coupling."], "values": {"mean_charges_e": {"Pt": -0.77, "Bi": 0.53, "Te": 0.09}, "charges_of_unlike_sites_e": {"Bi1": 0.47, "Bi2": 0.55}, "mean_basin_volumes_Å3": {"Pt": 23.2, "Bi": 27.3, "Te": 28.8}}, "structure": {"cell": {"a": 7.07, "c": 5.463}, "sites": [["Pt", "3c", 0.3393, 0, 0], ["Bi", "1a", 0, 0, 0.2545], ["Bi", "3c", 0.6788, 0, 0.7325], ["Te", "2b", "1/3", "2/3", 0.2402]], "relaxed_in": "r²SCAN+rVV10", "starting_structure": "a calculated one, made by putting other elements into a structure from the Materials Project or the Crystallography Open Database and relaxing it with the learned potential PET-OMat"}, "ground_state": {"method": "r²SCAN+rVV10", "program": "our DFT code", "energy_above_hull_meV_per_atom": 27, "magnetic_order": "none"}, "run_times": {"this_property": ["Our DFT code, r²SCAN+rVV10 single point with Bader charges (9 atoms, 441 k-points): 48 s on 4 vCPUs (AMD EPYC)."]}}